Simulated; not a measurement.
{"formula": "MgP", "space_group": "P4_2/mnm", "property": "spin–orbit splittings at the band edges", "method": {"name": "r²SCAN with spin–orbit coupling", "program": "dft", "known_error": "In our tests on 11 semiconductors with no atom heavier than tellurium, r²SCAN's split-off energies were typically 5% under the measured ones (in Carrier and Wei, arXiv:cond-mat/0403409), while its gaps are usually too narrow, and its spin splittings have had only one test against measurement (Sakano et al., arXiv:1205.3005)."}, "notes": ["The bands, and so the gap, were made self-consistent with spin–orbit coupling, with no atom moved.", "The crystal has an inversion, which with time reversal keeps every level twofold, so no band's spins are split.", "Coordinates of k are in the reciprocal axes of the conventional cell."], "values": {"r²SCAN_gap_without_the_coupling_eV": 0.9, "r²SCAN_gap_with_the_coupling_eV": 0.9, "valence_top_at": "A", "conduction_bottom_at": "near k = (0.25, 0.25, 0)", "valence_spin_splitting_meV": 0, "valence_spin_splitting_coefficient_α_eV_Å": 0, "conduction_spin_splitting_meV": 0, "conduction_spin_splitting_coefficient_α_eV_Å": 0}, "structure": {"cell": {"a": 5.305, "c": 6.412}, "sites": [["Mg", "4d", 0, 0.5, 0.25], ["P", "4f", 0.1488, 0.1488, 0]], "relaxed_in": "r²SCAN", "starting_structure": "a calculated one from the Alexandria database"}, "ground_state": {"method": "r²SCAN", "program": "dft", "energy_above_hull_meV_per_atom": 76, "magnetic_order": "none"}, "notes_on_the_results": {"notes": ["Without the coupling, neither edge is a threefold level that lies clear of the other bands, so no split-off energy is given.", "The remaining notes are on the crystal's structure and ground state.", "At its size, the gap in r²SCAN is typically 20 to 40% too narrow, by our tests, and can be under half the real one."]}, "run_times": {"this_property": ["r²SCAN+SOC single point with band energies (8 atoms, 54 k-points, with a search for the band edges over many further k-points): 6 s on 16 vCPUs (AMD EPYC)."]}}